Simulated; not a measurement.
{"series": "interstitial O in a stack of HfO₂ on Si(001), by its depth at interface 2, the lower (001) face of Si under HfO₂", "what_changes": "its depth, and with it the local bonds and strain, and the potential of any built-in field, which in a glass is an accident of this small cell", "about": "These values are gathered from the members' own records, and the series may have further members that aren't given here. A pair of members is compared in the methods that have both. The methods disagree on it if two put it in opposite orders, each by more than any stated margin, and it's otherwise too close to tell if one is within that margin. Signs are counted likewise. A percentage is null where the mean size is within the margin. Agreement between methods doesn't show that they're right.", "quantities": [{"quantity": "the formation energy of charge 0, in eV, with atoms exchanged with their elements", "methods_and_checks": ["Plane-wave PAW DFT, with waves that fade out about a cutoff of 510 eV and end at 561, the one k-point (¼, ¼, ¼) and 0.01 eV of Gaussian smearing. The meta-GGA r²SCAN and the screened hybrid HSE06 each relaxed all the atoms, at a fixed lattice. Each cell is a periodic stack of 200 to 350 atoms or so, and a charge's images are corrected for in a model of layered dielectrics. Each charge has the lowest form that a search found near that site with the charge kept at the defect. Where a level lies outside the stack's gap, one of its charges is only metastable, and may lie several eV over a form that gives its carrier to the bands. A layer's band edges are calculated apart, in the same functional on a k-mesh, and lined up by the potential at its inner atoms. They are the bulk material's, and lack a thin layer's confinement, though a monolayer's are those of the lone sheet. A crystal's have r²SCAN's shift from spin–orbit coupling, which nothing else has, and a glass's lie in the tails of its bands. Against 10 measured levels of dangling bonds at Si and SiC under SiO₂, HSE06 was 0.58 eV off on average (28% of the gap). That failed our check, as it did no better between like cases than predicting no change. On Si its +1/0 levels were on average 0.31 eV too low (28%), and its 0/−1 levels 0.13 eV too high (12%). On SiC those of a C adatom over a second-layer C, which may not be the measured centre, were 2.01 eV too high (62%). Against 46 measured levels of main-group defects in bulk crystals, placed in the middle of such stacks' channels, HSE06 gave a value for 43, and was 0.13 eV off on average (7% of the gap). That missed our marks, but beat predicting no change between like cases. Against 24 measured levels of transition metals placed likewise, HSE06 was 0.18 eV off on average (13% of the gap). That passed our check. Against 9 measured levels in insulators, which are less surely assigned, HSE06 gave a value for 7, and was 0.54 eV off on average (8% of the insulator's calculated gap), mostly too low. That missed our marks, but beat predicting no change between like cases. Against 36 measured valence offsets at insulators, HSE06 was 0.73 eV off on average (36% of their size), mostly too low. That missed our marks, but beat predicting no change between like cases. HSE06's isotropic hyperfine couplings were a median of 22% from 9 measured ones. That missed our marks, but beat predicting no change between like cases."], "members": [{"member": "6.5 Å into the amorphous HfO₂ from interface 1, the upper (001) face of Si under HfO₂ (started beside O233)", "note": "Its own record counts from the other face of Si, whose edge differs by -0.20 eV in HSE06. In HSE06 these atoms have left their sites in the clean stack, by up to 1.5 Å: in charge −2, Hf148 and O221. The energies and levels of such a charge include that rearrangement.", "HSE06": 1.2, "HISS": 1.1, "r²SCAN": 1.06}, {"member": "0.9 Å into the amorphous HfO₂ from interface 2, the lower (001) face of Si under HfO₂ (started beside O155)", "note": "In charge −1 the atoms ended in different forms in HSE06 and r²SCAN, so part of their difference is one of structure. In HSE06's charge −1 the defect's rebonding has left Si11 short of a bond, about 5 Å away and 2.0 Å into the Si from interface 2, the lower (001) face of Si under HfO₂. In charge −1 an unpaired electron is centred there. A carrier on such an atom counts as staying at the defect, but the place given and the model of the images don't follow it there. In HSE06's charge 0 the added atom has pushed one of the stack's own over 2 Å away. The place given is the added atom's, and the trap may lie several Å from it.", "HSE06": -3.67, "HISS": -3.96, "r²SCAN": -3.88}, {"member": "0.5 Å into the Si from interface 2, the lower (001) face of Si under HfO₂ (started beside Si8)", "HSE06": -3.93, "HISS": -4.29}, {"member": "0.6 Å into the Si from interface 2, the lower (001) face of Si under HfO₂ (started beside O175)", "note": "In HSE06 these atoms have left their sites in the clean stack, by up to 2.2 Å: in charge −1, O117. The energies and levels of such a charge include that rearrangement. In HSE06's charge −1 and −2 the defect's rebonding has left Si16 short of a bond, about 5 Å away and 1.8 Å into the Si from interface 2, the lower (001) face of Si under HfO₂. In charge −1 an unpaired electron is centred there. A carrier on such an atom counts as staying at the defect, but the place given and the model of the images don't follow it there. In HSE06's charge −1 the added atom has pushed one of the stack's own over 2 Å away. The place given is the added atom's, and the trap may lie several Å from it.", "HSE06": -3.83, "HISS": -4.2, "r²SCAN": -3.94}, {"member": "0.6 Å into the Si from interface 2, the lower (001) face of Si under HfO₂ (started beside O120)", "HSE06": -3.91, "HISS": -4.25, "r²SCAN": -4.06}, {"member": "0.9 Å into the Si from interface 2, the lower (001) face of Si under HfO₂ (started beside Si22)", "note": "In HSE06's charge −1 the defect's rebonding has left Si19 short of a bond, about 5 Å away and 3.1 Å into the Si from interface 2, the lower (001) face of Si under HfO₂. In HSE06's charge −1 the defect's rebonding has left Si21 short of a bond, about 4 Å away and 3.1 Å into the Si from interface 2, the lower (001) face of Si under HfO₂. A carrier on such an atom counts as staying at the defect, but the place given and the model of the images don't follow it there. In HSE06's charge −2 one of the stack's own H atoms has left its bond (Si6–H124), which makes another defect. Its energy and levels include that reaction. In HSE06's charge −2 the added atom has pushed one of the stack's own over 2 Å away. The place given is the added atom's, and the trap may lie several Å from it."}, {"member": "7.8 Å into the Si from interface 2, the lower (001) face of Si under HfO₂ (started beside Si56)", "note": "A cell of twice the area moves HSE06's energy of charge 0 by +0.16 eV, so the values aren't converged to better than that.", "HSE06": -2.77, "HISS": -3.02, "r²SCAN": -2.94}]}, {"quantity": "the level 0/−2, in eV over the valence edge of Si", "methods_and_checks": ["Plane-wave PAW DFT, with waves that fade out about a cutoff of 510 eV and end at 561, the one k-point (¼, ¼, ¼) and 0.01 eV of Gaussian smearing. The meta-GGA r²SCAN and the screened hybrid HSE06 each relaxed all the atoms, at a fixed lattice. Each cell is a periodic stack of 200 to 350 atoms or so, and a charge's images are corrected for in a model of layered dielectrics. Each charge has the lowest form that a search found near that site with the charge kept at the defect. Where a level lies outside the stack's gap, one of its charges is only metastable, and may lie several eV over a form that gives its carrier to the bands. A layer's band edges are calculated apart, in the same functional on a k-mesh, and lined up by the potential at its inner atoms. They are the bulk material's, and lack a thin layer's confinement, though a monolayer's are those of the lone sheet. A crystal's have r²SCAN's shift from spin–orbit coupling, which nothing else has, and a glass's lie in the tails of its bands. Against 10 measured levels of dangling bonds at Si and SiC under SiO₂, HSE06 was 0.58 eV off on average (28% of the gap). That failed our check, as it did no better between like cases than predicting no change. On Si its +1/0 levels were on average 0.31 eV too low (28%), and its 0/−1 levels 0.13 eV too high (12%). On SiC those of a C adatom over a second-layer C, which may not be the measured centre, were 2.01 eV too high (62%). Against 46 measured levels of main-group defects in bulk crystals, placed in the middle of such stacks' channels, HSE06 gave a value for 43, and was 0.13 eV off on average (7% of the gap). That missed our marks, but beat predicting no change between like cases. Against 24 measured levels of transition metals placed likewise, HSE06 was 0.18 eV off on average (13% of the gap). That passed our check. Against 9 measured levels in insulators, which are less surely assigned, HSE06 gave a value for 7, and was 0.54 eV off on average (8% of the insulator's calculated gap), mostly too low. That missed our marks, but beat predicting no change between like cases. Against 36 measured valence offsets at insulators, HSE06 was 0.73 eV off on average (36% of their size), mostly too low. That missed our marks, but beat predicting no change between like cases. HSE06's isotropic hyperfine couplings were a median of 22% from 9 measured ones. That missed our marks, but beat predicting no change between like cases."], "members": [{"member": "in charge 0, 6.5 Å into the amorphous HfO₂ from interface 1, the upper (001) face of Si under HfO₂; in charge −2, 5.8 Å into the amorphous HfO₂ from interface 2, the lower (001) face of Si under HfO₂ (started beside O233)", "note": "Its own record counts from the other face of Si, whose edge differs by -0.20 eV in HSE06. In HSE06 these atoms have left their sites in the clean stack, by up to 1.5 Å: in charge −2, Hf148 and O221. The energies and levels of such a charge include that rearrangement.", "HSE06": -1.17, "HISS": -1.05, "TASK": -1.87, "r²SCAN": -1.45}, {"member": "in charge 0, 0.9 Å into the amorphous HfO₂ from interface 2, the lower (001) face of Si under HfO₂; in charge −2, 0.9 Å into the amorphous HfO₂ from interface 2, the lower (001) face of Si under HfO₂ (started beside O155)", "note": "In charge −1 the atoms ended in different forms in HSE06 and r²SCAN, so part of their difference is one of structure. In HSE06's charge −1 the defect's rebonding has left Si11 short of a bond, about 5 Å away and 2.0 Å into the Si from interface 2, the lower (001) face of Si under HfO₂. In charge −1 an unpaired electron is centred there. A carrier on such an atom counts as staying at the defect, but the place given and the model of the images don't follow it there. In HSE06's charge 0 the added atom has pushed one of the stack's own over 2 Å away. The place given is the added atom's, and the trap may lie several Å from it.", "HSE06": 1.73, "HISS": 2.07, "TASK": 1.39, "r²SCAN": 1.46}, {"member": "in charge 0, 0.6 Å into the Si from interface 2, the lower (001) face of Si under HfO₂; in charge −2, 0.8 Å into the amorphous HfO₂ from interface 2, the lower (001) face of Si under HfO₂ (started beside O175)", "note": "In HSE06 these atoms have left their sites in the clean stack, by up to 2.2 Å: in charge −1, O117. The energies and levels of such a charge include that rearrangement. In HSE06's charge −1 and −2 the defect's rebonding has left Si16 short of a bond, about 5 Å away and 1.8 Å into the Si from interface 2, the lower (001) face of Si under HfO₂. In charge −1 an unpaired electron is centred there. A carrier on such an atom counts as staying at the defect, but the place given and the model of the images don't follow it there. In HSE06's charge −1 the added atom has pushed one of the stack's own over 2 Å away. The place given is the added atom's, and the trap may lie several Å from it.", "HSE06": 1.42, "TASK": 1.26, "r²SCAN": 1.09}, {"member": "in charge 0, 0.9 Å into the Si from interface 2, the lower (001) face of Si under HfO₂; in charge −2, 0.8 Å into the Si from interface 2, the lower (001) face of Si under HfO₂ (started beside Si22)", "note": "In HSE06's charge −1 the defect's rebonding has left Si19 short of a bond, about 5 Å away and 3.1 Å into the Si from interface 2, the lower (001) face of Si under HfO₂. In HSE06's charge −1 the defect's rebonding has left Si21 short of a bond, about 4 Å away and 3.1 Å into the Si from interface 2, the lower (001) face of Si under HfO₂. A carrier on such an atom counts as staying at the defect, but the place given and the model of the images don't follow it there. In HSE06's charge −2 one of the stack's own H atoms has left its bond (Si6–H124), which makes another defect. Its energy and levels include that reaction. In HSE06's charge −2 the added atom has pushed one of the stack's own over 2 Å away. The place given is the added atom's, and the trap may lie several Å from it."}]}, {"quantity": "the formation energy of charge −2, in eV, with atoms exchanged with their elements and the Fermi level at the valence edge of Si", "methods_and_checks": ["Plane-wave PAW DFT, with waves that fade out about a cutoff of 510 eV and end at 561, the one k-point (¼, ¼, ¼) and 0.01 eV of Gaussian smearing. The meta-GGA r²SCAN and the screened hybrid HSE06 each relaxed all the atoms, at a fixed lattice. Each cell is a periodic stack of 200 to 350 atoms or so, and a charge's images are corrected for in a model of layered dielectrics. Each charge has the lowest form that a search found near that site with the charge kept at the defect. Where a level lies outside the stack's gap, one of its charges is only metastable, and may lie several eV over a form that gives its carrier to the bands. A layer's band edges are calculated apart, in the same functional on a k-mesh, and lined up by the potential at its inner atoms. They are the bulk material's, and lack a thin layer's confinement, though a monolayer's are those of the lone sheet. A crystal's have r²SCAN's shift from spin–orbit coupling, which nothing else has, and a glass's lie in the tails of its bands. Against 10 measured levels of dangling bonds at Si and SiC under SiO₂, HSE06 was 0.58 eV off on average (28% of the gap). That failed our check, as it did no better between like cases than predicting no change. On Si its +1/0 levels were on average 0.31 eV too low (28%), and its 0/−1 levels 0.13 eV too high (12%). On SiC those of a C adatom over a second-layer C, which may not be the measured centre, were 2.01 eV too high (62%). Against 46 measured levels of main-group defects in bulk crystals, placed in the middle of such stacks' channels, HSE06 gave a value for 43, and was 0.13 eV off on average (7% of the gap). That missed our marks, but beat predicting no change between like cases. Against 24 measured levels of transition metals placed likewise, HSE06 was 0.18 eV off on average (13% of the gap). That passed our check. Against 9 measured levels in insulators, which are less surely assigned, HSE06 gave a value for 7, and was 0.54 eV off on average (8% of the insulator's calculated gap), mostly too low. That missed our marks, but beat predicting no change between like cases. Against 36 measured valence offsets at insulators, HSE06 was 0.73 eV off on average (36% of their size), mostly too low. That missed our marks, but beat predicting no change between like cases. HSE06's isotropic hyperfine couplings were a median of 22% from 9 measured ones. That missed our marks, but beat predicting no change between like cases."], "members": [{"member": "5.8 Å into the amorphous HfO₂ from interface 2, the lower (001) face of Si under HfO₂ (started beside O233)", "note": "Its own record counts from the other face of Si, whose edge differs by -0.20 eV in HSE06. In HSE06 these atoms have left their sites in the clean stack, by up to 1.5 Å: in charge −2, Hf148 and O221. The energies and levels of such a charge include that rearrangement.", "r²SCAN": -1.84}, {"member": "0.9 Å into the amorphous HfO₂ from interface 2, the lower (001) face of Si under HfO₂ (started beside O155)", "note": "In charge −1 the atoms ended in different forms in HSE06 and r²SCAN, so part of their difference is one of structure. In HSE06's charge −1 the defect's rebonding has left Si11 short of a bond, about 5 Å away and 2.0 Å into the Si from interface 2, the lower (001) face of Si under HfO₂. In charge −1 an unpaired electron is centred there. A carrier on such an atom counts as staying at the defect, but the place given and the model of the images don't follow it there. In HSE06's charge 0 the added atom has pushed one of the stack's own over 2 Å away. The place given is the added atom's, and the trap may lie several Å from it.", "HSE06": -0.21, "HISS": 0.17, "r²SCAN": -0.97}, {"member": "0.8 Å into the amorphous HfO₂ from interface 2, the lower (001) face of Si under HfO₂ (started beside O175)", "note": "In HSE06 these atoms have left their sites in the clean stack, by up to 2.2 Å: in charge −1, O117. The energies and levels of such a charge include that rearrangement. In HSE06's charge −1 and −2 the defect's rebonding has left Si16 short of a bond, about 5 Å away and 1.8 Å into the Si from interface 2, the lower (001) face of Si under HfO₂. In charge −1 an unpaired electron is centred there. A carrier on such an atom counts as staying at the defect, but the place given and the model of the images don't follow it there. In HSE06's charge −1 the added atom has pushed one of the stack's own over 2 Å away. The place given is the added atom's, and the trap may lie several Å from it.", "HSE06": -0.99, "HISS": -0.69}, {"member": "0.8 Å into the Si from interface 2, the lower (001) face of Si under HfO₂ (started beside Si22)", "note": "In HSE06's charge −1 the defect's rebonding has left Si19 short of a bond, about 5 Å away and 3.1 Å into the Si from interface 2, the lower (001) face of Si under HfO₂. In HSE06's charge −1 the defect's rebonding has left Si21 short of a bond, about 4 Å away and 3.1 Å into the Si from interface 2, the lower (001) face of Si under HfO₂. A carrier on such an atom counts as staying at the defect, but the place given and the model of the images don't follow it there. In HSE06's charge −2 one of the stack's own H atoms has left its bond (Si6–H124), which makes another defect. Its energy and levels include that reaction. In HSE06's charge −2 the added atom has pushed one of the stack's own over 2 Å away. The place given is the added atom's, and the trap may lie several Å from it.", "HSE06": -0.41, "HISS": -0.12, "r²SCAN": -1.05}]}, {"quantity": "the formation energy of charge −1, in eV, with atoms exchanged with their elements and the Fermi level at the valence edge of Si", "methods_and_checks": ["Plane-wave PAW DFT, with waves that fade out about a cutoff of 510 eV and end at 561, the one k-point (¼, ¼, ¼) and 0.01 eV of Gaussian smearing. The meta-GGA r²SCAN and the screened hybrid HSE06 each relaxed all the atoms, at a fixed lattice. Each cell is a periodic stack of 200 to 350 atoms or so, and a charge's images are corrected for in a model of layered dielectrics. Each charge has the lowest form that a search found near that site with the charge kept at the defect. Where a level lies outside the stack's gap, one of its charges is only metastable, and may lie several eV over a form that gives its carrier to the bands. A layer's band edges are calculated apart, in the same functional on a k-mesh, and lined up by the potential at its inner atoms. They are the bulk material's, and lack a thin layer's confinement, though a monolayer's are those of the lone sheet. A crystal's have r²SCAN's shift from spin–orbit coupling, which nothing else has, and a glass's lie in the tails of its bands. Against 10 measured levels of dangling bonds at Si and SiC under SiO₂, HSE06 was 0.58 eV off on average (28% of the gap). That failed our check, as it did no better between like cases than predicting no change. On Si its +1/0 levels were on average 0.31 eV too low (28%), and its 0/−1 levels 0.13 eV too high (12%). On SiC those of a C adatom over a second-layer C, which may not be the measured centre, were 2.01 eV too high (62%). Against 46 measured levels of main-group defects in bulk crystals, placed in the middle of such stacks' channels, HSE06 gave a value for 43, and was 0.13 eV off on average (7% of the gap). That missed our marks, but beat predicting no change between like cases. Against 24 measured levels of transition metals placed likewise, HSE06 was 0.18 eV off on average (13% of the gap). That passed our check. Against 9 measured levels in insulators, which are less surely assigned, HSE06 gave a value for 7, and was 0.54 eV off on average (8% of the insulator's calculated gap), mostly too low. That missed our marks, but beat predicting no change between like cases. Against 36 measured valence offsets at insulators, HSE06 was 0.73 eV off on average (36% of their size), mostly too low. That missed our marks, but beat predicting no change between like cases. HSE06's isotropic hyperfine couplings were a median of 22% from 9 measured ones. That missed our marks, but beat predicting no change between like cases."], "members": [{"member": "1.0 Å into the amorphous HfO₂ from interface 2, the lower (001) face of Si under HfO₂ (started beside O175)", "note": "In HSE06 these atoms have left their sites in the clean stack, by up to 2.2 Å: in charge −1, O117. The energies and levels of such a charge include that rearrangement. In HSE06's charge −1 and −2 the defect's rebonding has left Si16 short of a bond, about 5 Å away and 1.8 Å into the Si from interface 2, the lower (001) face of Si under HfO₂. In charge −1 an unpaired electron is centred there. A carrier on such an atom counts as staying at the defect, but the place given and the model of the images don't follow it there. In HSE06's charge −1 the added atom has pushed one of the stack's own over 2 Å away. The place given is the added atom's, and the trap may lie several Å from it.", "HSE06": -2.11, "HISS": -2.21, "r²SCAN": -2.61}, {"member": "0.4 Å into the amorphous HfO₂ from interface 2, the lower (001) face of Si under HfO₂ (started beside O155)", "note": "In charge −1 the atoms ended in different forms in HSE06 and r²SCAN, so part of their difference is one of structure. In HSE06's charge −1 the defect's rebonding has left Si11 short of a bond, about 5 Å away and 2.0 Å into the Si from interface 2, the lower (001) face of Si under HfO₂. In charge −1 an unpaired electron is centred there. A carrier on such an atom counts as staying at the defect, but the place given and the model of the images don't follow it there. In HSE06's charge 0 the added atom has pushed one of the stack's own over 2 Å away. The place given is the added atom's, and the trap may lie several Å from it."}, {"member": "0.5 Å into the Si from interface 2, the lower (001) face of Si under HfO₂ (started beside Si22)", "note": "In HSE06's charge −1 the defect's rebonding has left Si19 short of a bond, about 5 Å away and 3.1 Å into the Si from interface 2, the lower (001) face of Si under HfO₂. In HSE06's charge −1 the defect's rebonding has left Si21 short of a bond, about 4 Å away and 3.1 Å into the Si from interface 2, the lower (001) face of Si under HfO₂. A carrier on such an atom counts as staying at the defect, but the place given and the model of the images don't follow it there. In HSE06's charge −2 one of the stack's own H atoms has left its bond (Si6–H124), which makes another defect. Its energy and levels include that reaction. In HSE06's charge −2 the added atom has pushed one of the stack's own over 2 Å away. The place given is the added atom's, and the trap may lie several Å from it.", "HSE06": 0.04, "HISS": 0.26, "r²SCAN": -0.5}]}, {"quantity": "the level −1/−2, in eV over the valence edge of Si", "methods_and_checks": ["Plane-wave PAW DFT, with waves that fade out about a cutoff of 510 eV and end at 561, the one k-point (¼, ¼, ¼) and 0.01 eV of Gaussian smearing. The meta-GGA r²SCAN and the screened hybrid HSE06 each relaxed all the atoms, at a fixed lattice. Each cell is a periodic stack of 200 to 350 atoms or so, and a charge's images are corrected for in a model of layered dielectrics. Each charge has the lowest form that a search found near that site with the charge kept at the defect. Where a level lies outside the stack's gap, one of its charges is only metastable, and may lie several eV over a form that gives its carrier to the bands. A layer's band edges are calculated apart, in the same functional on a k-mesh, and lined up by the potential at its inner atoms. They are the bulk material's, and lack a thin layer's confinement, though a monolayer's are those of the lone sheet. A crystal's have r²SCAN's shift from spin–orbit coupling, which nothing else has, and a glass's lie in the tails of its bands. Against 10 measured levels of dangling bonds at Si and SiC under SiO₂, HSE06 was 0.58 eV off on average (28% of the gap). That failed our check, as it did no better between like cases than predicting no change. On Si its +1/0 levels were on average 0.31 eV too low (28%), and its 0/−1 levels 0.13 eV too high (12%). On SiC those of a C adatom over a second-layer C, which may not be the measured centre, were 2.01 eV too high (62%). Against 46 measured levels of main-group defects in bulk crystals, placed in the middle of such stacks' channels, HSE06 gave a value for 43, and was 0.13 eV off on average (7% of the gap). That missed our marks, but beat predicting no change between like cases. Against 24 measured levels of transition metals placed likewise, HSE06 was 0.18 eV off on average (13% of the gap). That passed our check. Against 9 measured levels in insulators, which are less surely assigned, HSE06 gave a value for 7, and was 0.54 eV off on average (8% of the insulator's calculated gap), mostly too low. That missed our marks, but beat predicting no change between like cases. Against 36 measured valence offsets at insulators, HSE06 was 0.73 eV off on average (36% of their size), mostly too low. That missed our marks, but beat predicting no change between like cases. HSE06's isotropic hyperfine couplings were a median of 22% from 9 measured ones. That missed our marks, but beat predicting no change between like cases."], "members": [{"member": "in charge −1, 1.0 Å into the amorphous HfO₂ from interface 2, the lower (001) face of Si under HfO₂; in charge −2, 0.8 Å into the amorphous HfO₂ from interface 2, the lower (001) face of Si under HfO₂ (started beside O175)", "note": "In HSE06 these two charges are never the lowest together. In HSE06 these atoms have left their sites in the clean stack, by up to 2.2 Å: in charge −1, O117. The energies and levels of such a charge include that rearrangement. In HSE06's charge −1 and −2 the defect's rebonding has left Si16 short of a bond, about 5 Å away and 1.8 Å into the Si from interface 2, the lower (001) face of Si under HfO₂. In charge −1 an unpaired electron is centred there. A carrier on such an atom counts as staying at the defect, but the place given and the model of the images don't follow it there. In HSE06's charge −1 the added atom has pushed one of the stack's own over 2 Å away. The place given is the added atom's, and the trap may lie several Å from it.", "HSE06": 1.12, "HISS": 1.52, "TASK": 0.76, "r²SCAN": 0.85}, {"member": "in charge −1, 0.4 Å into the amorphous HfO₂ from interface 2, the lower (001) face of Si under HfO₂; in charge −2, 0.9 Å into the amorphous HfO₂ from interface 2, the lower (001) face of Si under HfO₂ (started beside O155)", "note": "In HSE06 these two charges are never the lowest together. In charge −1 the atoms ended in different forms in HSE06 and r²SCAN, so part of their difference is one of structure. In HSE06's charge −1 the defect's rebonding has left Si11 short of a bond, about 5 Å away and 2.0 Å into the Si from interface 2, the lower (001) face of Si under HfO₂. In charge −1 an unpaired electron is centred there. A carrier on such an atom counts as staying at the defect, but the place given and the model of the images don't follow it there. In HSE06's charge 0 the added atom has pushed one of the stack's own over 2 Å away. The place given is the added atom's, and the trap may lie several Å from it.", "HSE06": 0.17, "TASK": -0.41, "r²SCAN": -0.04}, {"member": "in charge −1, 0.5 Å into the Si from interface 2, the lower (001) face of Si under HfO₂; in charge −2, 0.8 Å into the Si from interface 2, the lower (001) face of Si under HfO₂ (started beside Si22)", "note": "In HSE06 these two charges are never the lowest together. In HSE06's charge −1 the defect's rebonding has left Si19 short of a bond, about 5 Å away and 3.1 Å into the Si from interface 2, the lower (001) face of Si under HfO₂. In HSE06's charge −1 the defect's rebonding has left Si21 short of a bond, about 4 Å away and 3.1 Å into the Si from interface 2, the lower (001) face of Si under HfO₂. A carrier on such an atom counts as staying at the defect, but the place given and the model of the images don't follow it there. In HSE06's charge −2 one of the stack's own H atoms has left its bond (Si6–H124), which makes another defect. Its energy and levels include that reaction. In HSE06's charge −2 the added atom has pushed one of the stack's own over 2 Å away. The place given is the added atom's, and the trap may lie several Å from it."}]}, {"quantity": "the level 0/−1, in eV over the valence edge of Si", "methods_and_checks": ["Plane-wave PAW DFT, with waves that fade out about a cutoff of 510 eV and end at 561, the one k-point (¼, ¼, ¼) and 0.01 eV of Gaussian smearing. The meta-GGA r²SCAN and the screened hybrid HSE06 each relaxed all the atoms, at a fixed lattice. Each cell is a periodic stack of 200 to 350 atoms or so, and a charge's images are corrected for in a model of layered dielectrics. Each charge has the lowest form that a search found near that site with the charge kept at the defect. Where a level lies outside the stack's gap, one of its charges is only metastable, and may lie several eV over a form that gives its carrier to the bands. A layer's band edges are calculated apart, in the same functional on a k-mesh, and lined up by the potential at its inner atoms. They are the bulk material's, and lack a thin layer's confinement, though a monolayer's are those of the lone sheet. A crystal's have r²SCAN's shift from spin–orbit coupling, which nothing else has, and a glass's lie in the tails of its bands. Against 10 measured levels of dangling bonds at Si and SiC under SiO₂, HSE06 was 0.58 eV off on average (28% of the gap). That failed our check, as it did no better between like cases than predicting no change. On Si its +1/0 levels were on average 0.31 eV too low (28%), and its 0/−1 levels 0.13 eV too high (12%). On SiC those of a C adatom over a second-layer C, which may not be the measured centre, were 2.01 eV too high (62%). Against 46 measured levels of main-group defects in bulk crystals, placed in the middle of such stacks' channels, HSE06 gave a value for 43, and was 0.13 eV off on average (7% of the gap). That missed our marks, but beat predicting no change between like cases. Against 24 measured levels of transition metals placed likewise, HSE06 was 0.18 eV off on average (13% of the gap). That passed our check. Against 9 measured levels in insulators, which are less surely assigned, HSE06 gave a value for 7, and was 0.54 eV off on average (8% of the insulator's calculated gap), mostly too low. That missed our marks, but beat predicting no change between like cases. Against 36 measured valence offsets at insulators, HSE06 was 0.73 eV off on average (36% of their size), mostly too low. That missed our marks, but beat predicting no change between like cases. HSE06's isotropic hyperfine couplings were a median of 22% from 9 measured ones. That missed our marks, but beat predicting no change between like cases."], "members": [{"member": "in charge 0, 0.9 Å into the amorphous HfO₂ from interface 2, the lower (001) face of Si under HfO₂; in charge −1, 0.4 Å into the amorphous HfO₂ from interface 2, the lower (001) face of Si under HfO₂ (started beside O155)", "note": "In HSE06 these two charges are never the lowest together. In charge −1 the atoms ended in different forms in HSE06 and r²SCAN, so part of their difference is one of structure. In HSE06's charge −1 the defect's rebonding has left Si11 short of a bond, about 5 Å away and 2.0 Å into the Si from interface 2, the lower (001) face of Si under HfO₂. In charge −1 an unpaired electron is centred there. A carrier on such an atom counts as staying at the defect, but the place given and the model of the images don't follow it there. In HSE06's charge 0 the added atom has pushed one of the stack's own over 2 Å away. The place given is the added atom's, and the trap may lie several Å from it."}, {"member": "in charge 0, 0.6 Å into the Si from interface 2, the lower (001) face of Si under HfO₂; in charge −1, 1.0 Å into the amorphous HfO₂ from interface 2, the lower (001) face of Si under HfO₂ (started beside O175)", "note": "In HSE06 these two charges are never the lowest together. In HSE06 these atoms have left their sites in the clean stack, by up to 2.2 Å: in charge −1, O117. The energies and levels of such a charge include that rearrangement. In HSE06's charge −1 and −2 the defect's rebonding has left Si16 short of a bond, about 5 Å away and 1.8 Å into the Si from interface 2, the lower (001) face of Si under HfO₂. In charge −1 an unpaired electron is centred there. A carrier on such an atom counts as staying at the defect, but the place given and the model of the images don't follow it there. In HSE06's charge −1 the added atom has pushed one of the stack's own over 2 Å away. The place given is the added atom's, and the trap may lie several Å from it.", "HSE06": 1.72, "HISS": 1.99, "TASK": 1.77}, {"member": "in charge 0, 0.9 Å into the Si from interface 2, the lower (001) face of Si under HfO₂; in charge −1, 0.5 Å into the Si from interface 2, the lower (001) face of Si under HfO₂ (started beside Si22)", "note": "In HSE06 these two charges are never the lowest together. In HSE06's charge −1 the defect's rebonding has left Si19 short of a bond, about 5 Å away and 3.1 Å into the Si from interface 2, the lower (001) face of Si under HfO₂. In HSE06's charge −1 the defect's rebonding has left Si21 short of a bond, about 4 Å away and 3.1 Å into the Si from interface 2, the lower (001) face of Si under HfO₂. A carrier on such an atom counts as staying at the defect, but the place given and the model of the images don't follow it there. In HSE06's charge −2 one of the stack's own H atoms has left its bond (Si6–H124), which makes another defect. Its energy and levels include that reaction. In HSE06's charge −2 the added atom has pushed one of the stack's own over 2 Å away. The place given is the added atom's, and the trap may lie several Å from it."}]}]}